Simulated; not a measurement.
{"formula": "Na3SbS4", "space_group": "P-42_1c", "property": "piezoelectric response", "method": {"name": "r²SCAN, from the Berry phases and stresses of strained cells, the Born charges and the vibrations at Γ, at 0 K", "program": "dft", "known_error": "In our tests of r²SCAN on three crystals like wurtzite, d₃₃ was 2 to 20% from the measured one, and a soft crystal's coefficients, or those whose electrons' and atoms' parts largely cancel, can be much further off."}, "notes": ["The coefficients are the independent ones of one domain, in Voigt's notation, with x along a and y in the plane of a and b. e is for a held strain, and d for a free crystal. Both change sign in the inverted crystal.", "The values leave out spin–orbit coupling.", "The remaining notes are on the crystal's structure and ground state.", "The gap in r²SCAN is typically 20 to 30% too narrow, by our tests."], "caution": "Some of these results are doubtful; see the notes after them.", "structure": {"cell": {"a": 7.133, "c": 7.34}, "sites": [["Na", "2a", 0, 0, 0], ["Na", "4d", 0, 0.5, 0.0783], ["Sb", "2b", 0, 0, 0.5], ["S", "8e", 0.1702, 0.2104, 0.3191]], "relaxed_in": "r²SCAN", "starting_structure": "a measured one from the Crystallography Open Database"}, "values": {"largest_longitudinal_e_C_per_m2": 0.39, "largest_longitudinal_d_pC_per_N": null, "largest_shear_d_pC_per_N": null, "size_of_hydrostatic_d_pC_per_N": 0.0, "largest_longitudinal_g_mV_m_per_N": null, "largest_thickness_coupling_k2_percent": null, "largest_shear_thickness_coupling_k2_percent": null, "largest_clamped_film_e31f_C_per_m2": null, "largest_harvesting_figure_GPa": null, "e_C_per_m2": {"e14": 0.4, "e36": 0.21}, "d_pC_per_N": null, "elastic_constants_GPa": {"C11": 46.7, "C12": 8.1, "C13": 16.6, "C33": 33.4, "C44": 4.7, "C66": 11.7}}, "ground_state": {"method": "r²SCAN", "program": "dft", "energy_above_hull_meV_per_atom": 0, "magnetic_order": "none"}, "notes_on_the_results": {"notes": ["Strain coefficients, for a free crystal, as calculated but too unsure to count: d₁₄ = 85.8 and d₃₆ = 18.0 pC/N.", "The longitudinal e is largest in size along (x, y, z) = (0.58, 0.58, 0.58), at +0.39 C/m². Of that, +0.21 comes from the electrons with the atoms held, and +0.18 from the atoms' shifts, to which the vibration at 58 cm⁻¹ (84% Na, by kinetic energy) gives +0.37.", "The coupling k² of a plate's longitudinal thickness vibration is too unsure to count as a result, since a strain or a vibration is so soft that a small error in its stiffness would change it by more than a quarter. A shear thickness vibration's k² is too unsure to count as a result, since a small error in the forces would change it by more than a quarter.", "A clamped film's transverse coefficient e₃₁,f is too unsure to count as a result, since a small error in the forces would change it by more than a quarter.", "The strain coefficients d are too unsure to count one by one, since together they would change by more than a quarter with C₁₁, C₂₂, … C₆₆ each 1 GPa stiffer and the vibrations stiffer by their likely error. Most of that change comes from the vibrations, the lowest of which is at 27 cm⁻¹. So stiffened, the largest longitudinal d would be 17.7 pC/N, a plate's largest voltage coefficient g would be 154 mV m/N and the largest shear coefficient would be 38.4 pC/N. The crystal isn't polar, so an equal pressure on all sides gives no polarisation.", "Those oversensitive figures came out as follows: the longitudinal k² 4.0%, the shear k² 22.5%, e₃₁,f 0.61 C/m², e₃₁,f²/ε 3.0 GPa, the largest longitudinal d 36.5 pC/N, a plate's largest g 269.5 mV m/N and the largest shear coefficient 85.8 pC/N."]}, "run_times": {"this_property": ["r²SCAN DFPT Γ-point phonons, permittivity and Born charges with their ground state (16 atoms, 48 k-points, further k-points of its own for the field's response): 31 s on 16 vCPUs (AMD EPYC).", "r²SCAN single point with Berry-phase polarisation, 5 runs (16 atoms, 4×4×4 k-mesh): 26 to 43 s each on 4 vCPUs (Intel Xeon), summing to 2.8 min.", "Together these used 19 vCPU-minutes."]}}